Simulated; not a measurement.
{"formula": "La2MnZnAs2O2", "space_group": "P-4m2", "property": "refractive index and optical absorption", "method": {"name": "r²SCAN by independent particles, moved to HSE06's gap, without excitons, local fields, phonons or spin–orbit coupling", "program": "dft", "known_error": "We have no test on magnets, and in our tests on 54 other crystals with direct gaps over 1.2 eV, it missed the refractive index measured below the gap by 3% on average."}, "notes": ["In a magnet one shift for all transitions is crude, and those within an ion's own shell, which colour many such crystals, are missing. r²SCAN misplaces the f levels of La, so the transitions from or to them are unreliable.", "The onsets share the error of HSE06's gap. In our tests on 44 magnetic insulators of 3d metals, HSE06 missed the measured gap, mostly an edge of absorption, by 0.7 eV on average, and was usually too wide.", "The remaining notes are on the crystal's structure and ground state.", "r²SCAN can choose the wrong magnetic order, or give one to a crystal that really has none."], "caution": "Some of these results are doubtful; see the notes after them.", "values": {"refractive_index_at_long_wavelengths": 2.95, "electronic_permittivity": 8.72, "refractive_index_at_589_nm": 3.52, "refractive_index_at_589_nm_by_polarisation": {"across c": 3.67, "along c": 3.19}, "birefringence_at_long_wavelengths": 0.24, "birefringence_at_589_nm": 0.483, "abbe_number": null, "onset_of_direct_absorption_at_1_per_μm_eV": 2.05, "onset_above_band_gap_eV": 0.13, "onset_of_direct_absorption_at_10_per_μm_eV": 2.45, "direct_absorption_at_589_nm_per_μm": 1.4, "efficiency_of_an_ideal_solar_cell_0.5_μm_thick_by_direct_absorption_percent": 18.4}, "structure": {"cell": {"a": 4.101, "c": 9.112}, "sites": [["La", "2g", 0, 0.5, 0.367], ["Mn", "1a", 0, 0, 0], ["Zn", "1b", 0.5, 0.5, 0], ["As", "2g", 0, 0.5, 0.8327], ["O", "1c", 0.5, 0.5, 0.5], ["O", "1d", 0, 0, 0.5]], "relaxed_in": "r²SCAN", "starting_structure": "a calculated one from the Open Quantum Materials Database"}, "ground_state": {"method": "r²SCAN", "program": "dft", "energy_above_hull_meV_per_atom": 0, "magnetic_order": "antiferromagnetic"}, "notes_on_the_results": {"notes": ["Every transition is moved up by 0.42 eV, which makes the least direct gap 1.96 eV, as in HSE06. The band gap in HSE06 is 1.92 eV, and without phonons nothing is absorbed between the two.", "The transition across r²SCAN's least direct gap is forbidden or nearly so: its Kane energy 2|p|²/m is under 0.01 eV. The first transition at that point whose mean Kane energy is 1 eV or more lies 1.24 eV higher.", "Some polarisation reaches 1 per μm at 2.04 eV, and at 2.15 eV all of them do, a spread of 0.10 eV. By axis, it is first reached at 2.04 eV across c and 2.15 eV along c.", "Up to 9 eV, the mean ε₂, smoothed by 0.1 eV, has peaks of 9.7 at 2.9 eV, 11 at 4.2 eV, 9.5 at 5.3 eV and 8.8 at 6.6 eV.", "Light of 589 nm lies above the direct gap, so the index there is the real part of a complex one, which we haven't tested and which can change fast with the wavelength. The mean index rises by 0.6331 from 656 to 486 nm, for an Abbe number of 4.0, which doesn't count, since the crystal absorbs at or near those wavelengths.", "Sunlight (AM1.5G) offers 16.5 mA/cm² above the band gap of 1.92 eV, of which a film 500 nm thick on a mirror, with no reflection at its front, absorbs 12.4. With only the radiative loss of a perfect absorber with that gap, a film's efficiency would be 18.4%.", "The remaining notes are on the crystal's structure and ground state.", "Without a U, the gap in r²SCAN of a compound with moments on an open d shell can be several times too narrow."]}, "run_times": {"this_property": ["HSE06 single point with band energies (16 atoms, 32 k-points, bands at 2 k-points, spin-polarised): 59 s on 16 vCPUs (AMD EPYC).", "PBEsol+U single point (16 atoms, 9 k-points, spin-polarised): 10 s on 4 vCPUs (AMD EPYC).", "HSE06 single point (16 atoms, 32 k-points, spin-polarised): 32 s on 16 vCPUs (AMD EPYC).", "r²SCAN single point with independent-particle optics (16 atoms, 147 k-points, 209 bands, k·p interpolation between the k-points, spin-polarised): 4.0 min on 4 vCPUs (AMD EPYC).", "r²SCAN single point with independent-particle optics (16 atoms, 147 k-points, 1 k-point for the optics, 84 empty bands, spin-polarised): 43 s on 16 vCPUs (AMD EPYC).", "Together these used 53 vCPU-minutes."]}}